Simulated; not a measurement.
{"material": "amorphous SiO₂/largely crystalline HfO₂ with an oxide layer of 75% P and 25% Pa", "family": "dipole layers between amorphous silica and largely crystalline hafnia", "design": {"dopant": "P", "codopant": "Pa", "share": 25}, "added_cations_1e14_per_cm2": {"P": 5.44, "Pa": 1.81}, "method": "Learned potentials made this structure. NEP89 quenched the two films, and PET-MAD relaxed them, and then, with every mass set to 25 u, melted the middle of the stack at 5000 K, held it at 3200 K for 4.5 ps, cooled it to 1400 K in 9 ps and then to 100 K, and relaxed it. r²SCAN at 500 eV (PAW, Γ point, dipole correction) then relaxed it for up to 12 steps, towards 0.12 eV/Å. Atoms tagged 0 stayed where the potentials put them, and those tagged 2 moved as one body. The undoped stacks' and crystalline oxides' values were calculated beforehand in the DFT code, with the same PAW files. A threshold shift is the vacuum step of a blank, which is the same stack with a layer of HfO₂, less this stack's. In trials with P alone, no chain of bonds joined the silica to the hafnia in 3 of 16 cells. The shift of such a cell is that of two separate faces with the oxide between them, and not of a bonded gate stack.", "check_against_measurements": "This method missed its check: for six elements, differences between mean shifts were 0.32 V off, where 0.25 was allowed and predicting no change gives 0.44. That supports a large change's direction, and not its size. The other quantities are unchecked. No measured shift was compared for P. No measured shift was compared for Pa.", "limits": "There is no silicon channel, gate metal or fixed charge, and the layer was put at the interface by hand. The potentials have no explicit long-range electrostatics. PET-MAD's energies favour large dipoles more than r²SCAN's do, so it probably exaggerates differences between layers. The slab's free faces can set its gap. The melt's height is fixed by an assumed volume for each oxide, which the added thickness mostly repeats.", "note": "This is one small glass. Its step scatters from glass to glass by 0.6 to 1.2 V, depending on the layer, so only the mean of many is a prediction. A state's shares are as the DFT code divides it among the atoms, and another division would give other shares.", "zero_of_the_shifts": "The blank only adds HfO₂ to HfO₂, which should shift nothing, yet its vacuum step lies 0.26 ± 0.05 V from that of the stack with no layer, for an unknown cause. So the zero of these shifts is unsure by about that much, and those from the blank were mostly more negative than the measured ones.", "threshold_shift_of_all_cells_V": {"mean": -0.594, "standard_error": 0.094, "cells": 126, "mean_from_the_stack_with_no_layer": -0.326}, "r2SCAN": {"vacuum_step_hafnia_less_silica_eV": -0.904, "slab_gap_eV": 2.579, "highest_filled_state_shares": {"O": 0.95, "Si": 0.0, "Hf": 0.0, "P": 0.04, "Pa": 0.01}, "lowest_empty_state_shares": {"O": 0.08, "Si": 0.0, "Hf": 0.0, "P": 0.0, "Pa": 0.91}, "threshold_shift_V": -0.684, "largest_force_left_eV_per_angstrom": 0.09, "dopants": {"P": {"effective_coordination_number": 3.92, "oxygen_bond_angstrom": 1.541, "share_of_its_oxygens_on_Si": 0.17, "share_of_its_oxygens_on_Hf": 0.54}, "Pa": {"effective_coordination_number": 5.25, "oxygen_bond_angstrom": 2.176, "share_of_its_oxygens_on_Si": 0.33, "share_of_its_oxygens_on_Hf": 0.17}}, "Si_O_Si_bridges": 44, "oxygens_on_one_Si": 8, "O_O_bonds": 0}, "structure_from_the_learned_potentials": {"cell_angstrom": [10.5, 10.5, 30.0], "elements": "O Si O O Si O O O O O O O Si Si O O Si Si O O Si O O O O O O Si Si O Si Si O Si Si Si O Si O O O Si Si O O O O O Si Si O O Si Si O O O O O O Si O O O O Si O O O O Si O O O O Hf O O Hf O O O O O O O Hf O O O O O O Hf O O O O Hf O O O Hf Hf O O Hf Hf O O O O O O O O Hf O Hf O Hf Hf O Hf O Hf O Hf O Hf Hf O Hf O O Hf O Hf Hf O O Hf O Hf O P O O O O O O O O O O Pa P P O O P O P O Pa O O O O P O", "tags": "1110101000100111000001001001111110110001010111110001001000010100101100101222221122111122212121221122121111222111111212221222212121112121222112111111111111111111111111111111", "positions_angstrom": [[2.189, 4.271, 10.177], [2.773, 7.576, 13.699], [0.288, 2.104, 10.065], [10.174, 3.996, 5.118], [4.696, 1.851, 11.104], [6.128, 1.006, 5.596], [3.778, 2.409, 9.86], [4.032, 7.667, 8.22], [0.287, 7.834, 7.434], [8.171, 8.088, 7.784], [4.293, 0.549, 11.965], [9.475, 1.37, 5.51], [5.433, 10.312, 6.491], [3.6, 3.97, 9.404], [9.679, 8.606, 9.764], [9.425, 0.286, 11.283], [9.619, 8.668, 8.184], [2.504, 10.096, 6.752], [2.319, 4.42, 5.497], [2.261, 8.677, 5.95], [0.765, 8.012, 5.89], [6.792, 6.767, 9.864], [1.303, 0.606, 6.379], [10.314, 9.224, 5.279], [0.708, 8.927, 11.763], [5.412, 8.695, 6.173], [7.575, 3.194, 5.42], [1.286, 7.416, 11.381], [4.47, 9.428, 12.054], [4.884, 4.892, 9.72], [5.942, 5.663, 10.69], [9.255, 1.641, 10.477], [10.16, 4.468, 9.763], [4.936, 7.294, 6.916], [5.594, 4.434, 12.63], [0.772, 3.606, 10.534], [6.409, 2.52, 7.723], [6.594, 1.3, 8.784], [6.242, 6.45, 7.363], [0.042, 6.513, 11.974], [8.523, 5.543, 8.342], [9.71, 9.235, 11.247], [10.264, 0.127, 6.163], [8.195, 1.444, 9.274], [0.549, 3.632, 12.169], [1.036, 0.635, 17.195], [6.844, 4.543, 11.514], [5.026, 5.905, 12.046], [9.132, 2.937, 5.827], [0.816, 5.0, 5.751], [6.099, 10.469, 7.973], [1.865, 7.595, 9.838], [6.217, 2.586, 6.097], [9.75, 4.507, 8.216], [2.558, 6.916, 12.226], [9.269, 3.171, 7.431], [0.504, 5.069, 7.349], [4.152, 6.164, 6.039], [0.719, 6.55, 5.186], [3.99, 8.936, 10.556], [3.755, 4.588, 6.27], [5.592, 4.441, 14.22], [2.544, 9.824, 8.344], [3.454, 4.271, 7.833], [3.547, 8.969, 13.308], [7.463, 6.754, 8.356], [4.828, 3.065, 12.16], [5.987, 1.377, 10.26], [3.888, 0.28, 6.35], [4.923, 3.544, 5.771], [3.093, 8.522, 9.255], [9.679, 10.195, 7.626], [6.887, 6.133, 19.094], [2.751, 2.461, 22.862], [0.025, 2.453, 23.056], [4.155, 7.703, 23.352], [2.783, 0.704, 24.813], [8.035, 0.705, 24.813], [10.014, 9.389, 20.308], [9.361, 6.499, 18.866], [0.019, 5.95, 23.061], [8.029, 4.204, 24.827], [1.229, 7.735, 14.256], [8.596, 1.256, 16.932], [0.808, 5.134, 14.93], [1.475, 8.542, 16.874], [9.402, 4.2, 23.352], [2.779, 4.202, 24.822], [0.344, 0.698, 24.871], [4.814, 7.782, 16.923], [2.742, 5.947, 22.864], [10.049, 9.276, 18.117], [7.992, 5.947, 22.866], [6.402, 9.297, 21.013], [8.002, 2.463, 22.866], [0.026, 9.448, 23.053], [4.08, 4.305, 21.182], [1.162, 7.991, 19.87], [1.493, 2.452, 24.444], [8.032, 7.701, 24.817], [1.171, 0.046, 20.352], [5.59, 7.707, 24.882], [7.475, 10.455, 17.905], [8.284, 6.018, 20.651], [5.301, 3.513, 17.229], [9.37, 7.713, 21.267], [4.155, 4.204, 23.351], [6.744, 2.456, 24.449], [5.272, 9.452, 23.06], [2.896, 4.179, 15.928], [9.503, 0.68, 21.327], [5.77, 1.058, 17.734], [8.546, 2.335, 19.566], [6.742, 7.32, 21.266], [6.451, 0.747, 21.249], [0.34, 7.701, 24.876], [7.834, 6.942, 17.418], [5.595, 0.704, 24.874], [9.407, 7.699, 23.349], [5.588, 4.204, 24.88], [2.708, 9.346, 20.619], [4.161, 0.706, 23.348], [2.78, 7.7, 24.819], [6.739, 5.953, 24.452], [5.276, 2.456, 23.059], [5.269, 5.999, 20.632], [5.268, 5.955, 23.065], [10.239, 2.443, 20.655], [2.75, 9.451, 22.863], [0.592, 7.141, 18.114], [10.149, 1.553, 15.881], [7.491, 8.805, 16.969], [1.492, 9.448, 24.444], [9.605, 6.878, 16.265], [8.002, 9.451, 22.864], [3.352, 2.514, 20.508], [0.338, 4.199, 24.878], [9.412, 0.7, 23.346], [6.742, 9.452, 24.446], [9.416, 4.208, 21.23], [5.491, 2.695, 19.611], [1.488, 5.948, 24.448], [4.256, 7.926, 21.256], [7.12, 2.572, 20.886], [6.004, 8.837, 12.338], [7.368, 8.819, 13.199], [9.058, 4.557, 13.444], [3.769, 0.599, 21.14], [8.814, 2.687, 11.711], [4.247, 6.647, 18.98], [5.739, 8.821, 19.077], [8.504, 8.545, 12.073], [3.538, 2.12, 18.452], [6.743, 4.571, 21.057], [0.598, 3.245, 16.515], [9.92, 2.254, 13.956], [9.896, 6.662, 14.099], [4.54, 8.075, 18.372], [9.67, 3.304, 12.872], [3.671, 6.665, 14.684], [1.509, 2.951, 20.102], [0.516, 9.72, 16.918], [8.025, 9.68, 19.72], [5.027, 2.341, 18.15], [6.787, 5.814, 16.216], [4.804, 5.413, 15.962], [7.543, 10.083, 13.923], [1.404, 5.47, 17.398], [10.247, 9.948, 15.604], [7.609, 7.498, 13.975], [1.425, 4.498, 16.179], [3.377, 9.018, 18.724]]}, "structure_after_r2SCAN": {"cell_angstrom": [10.5, 10.5, 30.0], "elements": "O Si O O Si O O O O O O O Si Si O O Si Si O O Si O O O O O O Si Si O Si Si O Si Si Si O Si O O O Si Si O O O O O Si Si O O Si Si O O O O O O Si O O O O Si O O O O Si O O O O Hf O O Hf O O O O O O O Hf O O O O O O Hf O O O O Hf O O O Hf Hf O O Hf Hf O O O O O O O O Hf O Hf O Hf Hf O Hf O Hf O Hf O Hf Hf O Hf O O Hf O Hf Hf O O Hf O Hf O P O O O O O O O O O O Pa P P O O P O P O Pa O O O O P O", "tags": "1110101000100111000001001001111110110001010111110001001000010100101100101222221122111122212121221122121111222111111212221222212121112121222112111111111111111111111111111111", "positions_angstrom": [[2.231, 4.24, 10.173], [2.823, 7.504, 13.556], [0.308, 2.104, 9.951], [10.174, 3.996, 5.118], [4.696, 1.832, 11.075], [6.128, 1.006, 5.596], [3.806, 2.369, 9.8], [4.032, 7.667, 8.22], [0.287, 7.834, 7.434], [8.171, 8.088, 7.784], [4.312, 0.523, 11.935], [9.475, 1.37, 5.51], [5.433, 10.312, 6.491], [3.632, 3.944, 9.386], [9.673, 8.6, 9.765], [9.516, 0.306, 11.247], [9.619, 8.668, 8.184], [2.504, 10.096, 6.752], [2.319, 4.42, 5.497], [2.261, 8.677, 5.95], [0.765, 8.012, 5.89], [6.807, 6.766, 9.867], [1.303, 0.606, 6.379], [10.314, 9.224, 5.279], [0.809, 8.935, 11.682], [5.412, 8.695, 6.173], [7.575, 3.194, 5.42], [1.324, 7.406, 11.277], [4.533, 9.407, 11.994], [4.917, 4.865, 9.684], [5.969, 5.631, 10.657], [9.289, 1.622, 10.389], [10.194, 4.483, 9.75], [4.936, 7.294, 6.916], [5.592, 4.403, 12.571], [0.804, 3.584, 10.475], [6.409, 2.52, 7.723], [6.594, 1.3, 8.784], [6.242, 6.45, 7.363], [0.075, 6.51, 11.833], [8.523, 5.543, 8.342], [9.797, 9.257, 11.227], [10.264, 0.127, 6.163], [8.205, 1.384, 9.225], [0.569, 3.584, 12.105], [1.067, 0.55, 16.965], [6.846, 4.483, 11.462], [5.068, 5.895, 12.008], [9.132, 2.937, 5.827], [0.816, 5.0, 5.751], [6.099, 10.469, 7.973], [1.868, 7.585, 9.741], [6.217, 2.586, 6.097], [9.75, 4.507, 8.216], [2.615, 6.879, 12.073], [9.269, 3.171, 7.431], [0.504, 5.069, 7.349], [4.152, 6.164, 6.039], [0.719, 6.55, 5.186], [4.014, 8.928, 10.514], [3.755, 4.588, 6.27], [5.62, 4.401, 14.152], [2.544, 9.824, 8.344], [3.454, 4.271, 7.833], [3.643, 8.886, 13.245], [7.463, 6.754, 8.356], [4.78, 3.06, 12.114], [6.023, 1.392, 10.272], [3.888, 0.28, 6.35], [4.923, 3.544, 5.771], [3.101, 8.527, 9.228], [9.679, 10.195, 7.626], [6.856, 6.19, 18.801], [2.713, 2.501, 22.517], [-0.013, 2.492, 22.712], [4.117, 7.742, 23.007], [2.745, 0.744, 24.468], [7.997, 0.744, 24.468], [9.994, 9.425, 20.011], [9.36, 6.488, 18.594], [-0.019, 5.989, 22.716], [7.991, 4.243, 24.482], [1.268, 7.664, 14.072], [8.595, 1.198, 16.714], [0.796, 5.1, 14.768], [1.506, 8.465, 16.615], [9.364, 4.239, 23.007], [2.741, 4.241, 24.477], [0.306, 0.737, 24.526], [4.832, 7.814, 16.6], [2.704, 5.986, 22.52], [10.072, 9.184, 17.834], [7.954, 5.987, 22.522], [6.412, 9.327, 20.715], [7.964, 2.503, 22.521], [-0.013, 9.487, 22.708], [4.031, 4.348, 20.834], [1.175, 8.004, 19.636], [1.454, 2.492, 24.099], [7.994, 7.74, 24.472], [1.143, 0.088, 20.004], [5.552, 7.747, 24.537], [7.39, 10.414, 17.605], [8.251, 6.039, 20.346], [5.29, 3.478, 16.954], [9.325, 7.749, 20.933], [4.117, 4.243, 23.006], [6.706, 2.495, 24.104], [5.233, 9.492, 22.715], [2.904, 4.157, 15.773], [9.466, 0.723, 20.983], [5.685, 1.021, 17.427], [8.486, 2.403, 19.246], [6.695, 7.35, 20.963], [6.409, 0.775, 20.93], [0.302, 7.74, 24.532], [7.857, 6.945, 17.15], [5.557, 0.743, 24.529], [9.369, 7.738, 23.004], [5.55, 4.243, 24.536], [2.693, 9.404, 20.29], [4.123, 0.745, 23.003], [2.742, 7.74, 24.474], [6.701, 5.992, 24.107], [5.238, 2.496, 22.714], [5.229, 6.039, 20.317], [5.23, 5.995, 22.721], [10.188, 2.488, 20.312], [2.711, 9.49, 22.519], [0.618, 7.112, 17.914], [10.154, 1.484, 15.69], [7.509, 8.788, 16.653], [1.453, 9.487, 24.099], [9.639, 6.86, 16.024], [7.963, 9.49, 22.52], [3.293, 2.562, 20.185], [0.299, 4.239, 24.533], [9.374, 0.739, 23.002], [6.704, 9.492, 24.101], [9.39, 4.259, 20.896], [5.419, 2.674, 19.306], [1.45, 5.987, 24.103], [4.218, 7.962, 20.908], [7.058, 2.608, 20.558], [6.093, 8.859, 12.218], [7.406, 8.852, 13.165], [9.058, 4.573, 13.287], [3.726, 0.652, 20.812], [8.817, 2.7, 11.574], [4.23, 6.674, 18.618], [5.747, 8.855, 18.744], [8.652, 8.574, 12.145], [3.467, 2.12, 18.125], [6.688, 4.603, 20.735], [0.607, 3.182, 16.314], [9.844, 2.241, 13.825], [9.918, 6.644, 13.927], [4.542, 8.118, 18.045], [9.657, 3.299, 12.748], [3.663, 6.532, 14.518], [1.46, 3.006, 19.776], [0.552, 9.645, 16.653], [8.019, 9.702, 19.398], [4.96, 2.302, 17.851], [6.802, 5.761, 16.034], [4.817, 5.403, 15.845], [7.52, 10.138, 13.86], [1.374, 5.402, 17.232], [10.282, 9.891, 15.341], [7.6, 7.526, 13.923], [1.426, 4.444, 16.003], [3.386, 9.062, 18.393]]}, "run_times": ["melt and quench of 2 cells with the learned potential PET-MAD, 64 runs (172 atoms): 2,131 to 17,304 s each on 4 vCPUs (AMD EPYC, Intel Xeon).", "r²SCAN relaxation, 128 runs (172 atoms): 285 to 2,963 s each on 16 vCPUs (AMD EPYC, Intel Xeon).", "HSE06 single point, 4 runs (172 atoms): 396 to 627 s each on 16 vCPUs (AMD EPYC)."]}